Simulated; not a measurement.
{"material": "amorphous SiO₂/largely crystalline HfO₂ with an oxide layer of 50% Gd and 50% Zr", "family": "dipole layers between amorphous silica and largely crystalline hafnia", "design": {"dopant": "Gd", "codopant": "Zr", "share": 50}, "added_cations_1e14_per_cm2": {"Gd": 3.63, "Zr": 3.63}, "method": "Learned potentials made this structure. NEP89 quenched the two films, and PET-MAD relaxed them, and then, with every mass set to 25 u, melted the middle of the stack at 5000 K, held it at 3200 K for 4.5 ps, cooled it to 1400 K in 9 ps and then to 100 K, and relaxed it. r²SCAN in VASP at 420 eV (PAW, Γ point, dipole correction) then relaxed it for up to 12 steps, towards 0.12 eV/Å. Atoms tagged 0 stayed where the potentials put them, and those tagged 2 moved as one body. A threshold shift is the vacuum step of a blank, which is the same stack with a layer of HfO₂, less this stack's. The learned potential is poor for open 4f shells, so it melted Y in place of Gd, and only the DFT relaxation tells the two apart. There Gd is trivalent, with its 4f electrons held in the core, so their levels are left out of the gap. Our DFT code has no PAW file of Eu, Gd or Yb with 4f in the core, so VASP calculated these cells. The undoped ones are our DFT code's.", "check_against_measurements": "This method missed its check: for six elements, differences between mean shifts were 0.32 V off, where 0.25 was allowed and predicting no change gives 0.44. That supports a large change's direction, and not its size. The other quantities are unchecked. Measured with Gd alone, in other stacks: about −0.35 V from a cap of unknown dose, though +0.11 V without the gate's silicon overlayer (Caraveo-Frescas et al., Applied Physics Letters, 2012). No measured shift was compared for Zr.", "limits": "There is no silicon channel, gate metal or fixed charge, and the layer was put at the interface by hand. The potentials have no explicit long-range electrostatics. PET-MAD's energies favour large dipoles more than r²SCAN's do, so it probably exaggerates differences between layers. The slab's free faces can set its gap. The melt's height is fixed by an assumed volume for each oxide, which the added thickness mostly repeats.", "note": "This is one small glass. Its step scatters from glass to glass by 0.6 to 1.2 V, depending on the layer, so only the mean of many is a prediction. A state's shares are of its weight inside VASP's PAW spheres, and another division would give other shares.", "zero_of_the_shifts": "The blank only adds HfO₂ to HfO₂, which should shift nothing, yet its vacuum step lies 0.26 ± 0.05 V from that of the stack with no layer, for an unknown cause. So the zero of these shifts is unsure by about that much, and those from the blank were mostly more negative than the measured ones. This layer's mean shift is negative from the blank and positive from the stack with no layer, so the calculation doesn't show which way it moves a threshold.", "threshold_shift_of_all_cells_V": {"mean": -0.202, "standard_error": 0.063, "cells": 128, "mean_from_the_stack_with_no_layer": 0.063}, "r2SCAN": {"vacuum_step_hafnia_less_silica_eV": 0.007, "slab_gap_eV": 3.87, "highest_filled_state_shares": {"O": 0.94, "Si": 0.0, "Hf": 0.06, "Zr": 0.0, "Gd": 0.0}, "lowest_empty_state_shares": {"O": 0.32, "Si": 0.12, "Hf": 0.24, "Zr": 0.24, "Gd": 0.08}, "threshold_shift_V": -1.297, "largest_force_left_eV_per_angstrom": 0.062, "dopants": {"Gd": {"effective_coordination_number": 5.5, "oxygen_bond_angstrom": 2.298, "share_of_its_oxygens_on_Si": 0.43, "share_of_its_oxygens_on_Hf": 0.74}, "Zr": {"effective_coordination_number": 4.85, "oxygen_bond_angstrom": 2.08, "share_of_its_oxygens_on_Si": 0.37, "share_of_its_oxygens_on_Hf": 0.79}}, "Si_O_Si_bridges": 39, "oxygens_on_one_Si": 17, "O_O_bonds": 0}, "structure_from_the_learned_potentials": {"cell_angstrom": [10.5, 10.5, 29.0], "elements": "O Si O Si O O O Si Si Si Si O O O O O O O Si O O O O O O O O Si Si O O O Si Si Si Si O O O O O Si O Si Si O O Si O O O Si Si Si O O Si O O O O O O O O O O Si Si O O Si O O O Hf Hf O O O O Hf Hf O O Hf O O O Hf Hf O Hf O O O O O O Hf Hf Hf O Hf Hf O O O O O O O O O Hf Hf Hf O O O O Hf Hf O O O Hf O O Hf O Hf Hf O Hf O O O O Hf O O O O O Zr Zr O O O Gd O O O O O O Gd Zr O O Gd Zr Gd O O", "tags": "0001110010001000011100110010001011000011000011100001111111001111101111101221112211222212211111211122221112111111111222212222221111212121221222221111111111111111111111", "positions_angstrom": [[5.39, 8.342, 5.697], [2.246, 3.444, 5.781], [2.34, 6.485, 7.765], [1.945, 7.786, 11.831], [8.849, 5.174, 10.456], [5.226, 6.969, 12.685], [1.194, 2.421, 5.063], [0.856, 8.887, 6.279], [7.401, 4.753, 9.942], [4.861, 2.137, 6.395], [2.404, 6.354, 6.136], [0.125, 1.775, 7.388], [7.816, 10.426, 10.597], [1.341, 10.381, 5.842], [5.27, 7.155, 8.013], [6.27, 3.005, 6.407], [5.158, 4.375, 8.256], [3.462, 3.29, 10.22], [0.43, 0.676, 10.464], [2.439, 6.355, 12.602], [3.773, 2.955, 5.488], [7.704, 4.504, 8.291], [9.368, 10.246, 12.9], [0.24, 5.777, 13.963], [3.962, 6.274, 5.767], [1.108, 8.76, 7.877], [2.26, 7.817, 10.212], [6.443, 4.4, 7.26], [5.823, 9.786, 6.311], [7.312, 9.922, 5.722], [5.46, 8.288, 10.409], [1.628, 7.661, 5.541], [6.249, 7.22, 11.434], [6.518, 2.906, 12.2], [0.986, 2.712, 8.368], [5.941, 8.342, 8.868], [6.418, 5.698, 6.268], [5.719, 9.681, 7.939], [1.451, 0.388, 11.685], [10.178, 9.834, 9.863], [4.353, 1.982, 7.947], [0.433, 1.247, 5.885], [5.031, 0.62, 5.837], [8.786, 10.09, 6.274], [8.585, 0.705, 11.839], [2.853, 8.735, 12.813], [0.448, 8.198, 12.237], [1.553, 7.498, 8.778], [9.752, 8.802, 6.012], [9.444, 0.815, 5.423], [1.853, 4.984, 5.446], [1.23, 5.184, 12.79], [10.353, 5.242, 9.914], [3.422, 0.251, 15.34], [9.726, 1.608, 11.056], [2.75, 6.313, 15.432], [6.575, 4.674, 14.692], [6.812, 3.388, 10.631], [0.121, 3.906, 9.016], [8.699, 10.322, 7.89], [7.631, 8.342, 9.037], [6.386, 5.919, 10.417], [5.031, 2.418, 12.426], [0.203, 6.608, 9.11], [1.388, 1.625, 9.512], [2.088, 3.343, 7.38], [0.672, 5.297, 11.279], [8.579, 9.664, 9.368], [4.255, 3.244, 8.92], [6.91, 4.161, 13.194], [7.549, 1.697, 12.561], [5.295, 6.881, 6.411], [0.248, 8.599, 14.848], [7.779, 0.503, 23.933], [7.451, 9.253, 22.119], [5.405, 5.662, 19.6], [0.858, 10.005, 13.54], [0.895, 7.584, 20.248], [10.22, 0.508, 23.882], [4.922, 9.259, 21.923], [4.004, 6.221, 18.12], [3.648, 4.468, 16.438], [1.089, 4.003, 22.408], [2.528, 4.002, 23.934], [4.97, 7.507, 23.881], [8.925, 5.753, 23.508], [6.812, 5.824, 18.008], [7.779, 4.003, 23.937], [2.202, 2.253, 22.12], [10.184, 2.41, 19.762], [10.267, 9.192, 19.75], [7.829, 0.646, 16.779], [2.147, 0.398, 18.571], [5.76, 7.532, 20.262], [2.529, 0.502, 23.934], [3.796, 4.298, 19.747], [3.245, 9.11, 15.424], [8.961, 3.543, 18.711], [7.451, 2.254, 22.121], [3.674, 5.752, 23.509], [3.674, 9.251, 23.508], [6.339, 4.004, 22.409], [2.64, 0.686, 13.985], [3.231, 7.775, 17.06], [7.508, 0.072, 18.728], [2.201, 9.253, 22.12], [3.829, 0.843, 19.605], [9.084, 0.625, 19.772], [4.999, 4.863, 14.958], [0.919, 3.913, 20.287], [7.483, 5.916, 15.197], [6.296, 3.986, 20.27], [6.246, 0.234, 20.328], [6.026, 9.145, 18.104], [4.882, 2.594, 19.676], [1.088, 0.503, 22.409], [8.925, 2.253, 23.51], [10.22, 4.008, 23.878], [10.174, 2.26, 21.924], [1.76, 4.571, 17.345], [7.78, 7.503, 23.934], [1.089, 7.503, 22.406], [8.924, 9.253, 23.509], [2.529, 7.501, 23.932], [10.173, 9.262, 21.922], [10.173, 5.762, 21.923], [4.881, 9.343, 19.812], [1.459, 7.097, 17.508], [4.67, 3.088, 17.457], [0.677, 5.816, 16.088], [2.201, 5.752, 22.12], [6.187, 1.849, 16.526], [6.339, 7.503, 22.408], [1.023, 0.432, 20.283], [6.338, 0.502, 22.408], [5.116, 7.527, 15.85], [7.452, 5.752, 22.122], [10.22, 7.508, 23.879], [3.243, 9.041, 18.636], [3.674, 2.252, 23.51], [4.924, 2.259, 21.926], [4.969, 4.007, 23.881], [4.97, 0.504, 23.88], [4.923, 5.762, 21.924], [2.654, 3.196, 15.369], [0.999, 2.44, 16.11], [8.423, 4.628, 17.174], [4.955, 0.738, 15.448], [0.211, 0.835, 15.147], [1.762, 3.715, 12.984], [9.652, 9.724, 16.372], [6.43, 1.844, 18.492], [0.671, 9.648, 18.016], [9.461, 6.297, 16.991], [0.828, 1.971, 18.111], [2.629, 0.835, 16.644], [7.65, 7.629, 12.07], [2.956, 2.159, 12.226], [3.898, 7.379, 14.043], [7.102, 3.492, 15.796], [10.103, 3.94, 16.03], [9.099, 7.564, 13.621], [6.886, 7.578, 16.745], [1.86, 5.638, 19.377], [8.694, 8.864, 18.46], [8.058, 8.479, 15.48]]}, "structure_after_r2SCAN": {"cell_angstrom": [10.5, 10.5, 29.0], "elements": "O Si O Si O O O Si Si Si Si O O O O O O O Si O O O O O O O O Si Si O O O Si Si Si Si O O O O O Si O Si Si O O Si O O O Si Si Si O O Si O O O O O O O O O O Si Si O O Si O O O Hf Hf O O O O Hf Hf O O Hf O O O Hf Hf O Hf O O O O O O Hf Hf Hf O Hf Hf O O O O O O O O O Hf Hf Hf O O O O Hf Hf O O O Hf O O Hf O Hf Hf O Hf O O O O Hf O O O O O Zr Zr O O O Gd O O O O O O Gd Zr O O Gd Zr Gd O O", "tags": "0001110010001000011100110010001011000011000011100001111111001111101111101221112211222212211111211122221112111111111222212222221111212121221222221111111111111111111111", "positions_angstrom": [[5.39, 8.342, 5.697], [2.246, 3.444, 5.781], [2.34, 6.485, 7.765], [2.102, 7.687, 11.755], [8.879, 5.153, 10.463], [5.423, 6.871, 12.623], [1.194, 2.421, 5.063], [0.856, 8.887, 6.279], [7.445, 4.708, 9.927], [4.861, 2.137, 6.395], [2.404, 6.354, 6.136], [0.125, 1.775, 7.388], [7.859, 10.4, 10.591], [1.341, 10.381, 5.842], [5.27, 7.155, 8.013], [6.27, 3.005, 6.407], [5.158, 4.375, 8.256], [3.441, 3.319, 10.208], [0.493, 0.626, 10.419], [2.576, 6.236, 12.491], [3.773, 2.955, 5.488], [7.704, 4.504, 8.291], [9.471, 10.122, 12.842], [0.334, 5.793, 13.84], [3.962, 6.274, 5.767], [1.108, 8.76, 7.877], [2.377, 7.763, 10.138], [6.443, 4.4, 7.26], [5.823, 9.786, 6.311], [7.312, 9.922, 5.722], [5.485, 8.269, 10.405], [1.628, 7.661, 5.541], [6.356, 7.189, 11.344], [6.646, 2.851, 12.12], [0.986, 2.712, 8.368], [5.941, 8.342, 8.868], [6.418, 5.698, 6.268], [5.719, 9.681, 7.939], [1.561, 0.316, 11.587], [10.208, 9.792, 9.829], [4.353, 1.982, 7.947], [0.433, 1.247, 5.885], [5.031, 0.62, 5.837], [8.786, 10.09, 6.274], [8.674, 0.626, 11.839], [3.026, 8.622, 12.717], [0.608, 8.133, 12.119], [1.553, 7.498, 8.778], [9.752, 8.802, 6.012], [9.444, 0.815, 5.423], [1.853, 4.984, 5.446], [1.298, 5.148, 12.689], [10.364, 5.255, 9.883], [3.624, 0.124, 15.185], [9.804, 1.542, 11.052], [2.874, 6.211, 15.257], [6.734, 4.696, 14.475], [6.903, 3.295, 10.54], [0.121, 3.906, 9.016], [8.699, 10.322, 7.89], [7.634, 8.33, 8.994], [6.418, 5.871, 10.351], [5.151, 2.42, 12.391], [0.184, 6.633, 9.09], [1.418, 1.604, 9.468], [2.088, 3.343, 7.38], [0.759, 5.314, 11.188], [8.6, 9.635, 9.357], [4.244, 3.252, 8.914], [7.088, 4.172, 12.99], [7.65, 1.642, 12.556], [5.295, 6.881, 6.411], [0.433, 8.539, 14.717], [7.906, 0.358, 23.619], [7.577, 9.108, 21.806], [5.547, 5.517, 19.324], [1.058, 9.899, 13.407], [1.007, 7.461, 19.972], [10.346, 0.363, 23.568], [5.049, 9.114, 21.61], [4.149, 6.054, 17.865], [3.82, 4.391, 16.165], [1.215, 3.858, 22.095], [2.655, 3.857, 23.621], [5.096, 7.362, 23.568], [9.051, 5.608, 23.195], [6.971, 5.717, 17.774], [7.905, 3.858, 23.623], [2.328, 2.108, 21.807], [10.311, 2.249, 19.47], [10.37, 9.041, 19.459], [7.971, 0.654, 16.529], [2.268, 0.256, 18.324], [5.87, 7.397, 19.957], [2.656, 0.357, 23.621], [3.927, 4.15, 19.5], [3.415, 8.994, 15.301], [9.079, 3.388, 18.444], [7.578, 2.109, 21.808], [3.8, 5.607, 23.196], [3.801, 9.106, 23.194], [6.465, 3.859, 22.096], [2.852, 0.514, 13.818], [3.371, 7.64, 16.894], [7.616, -0.01, 18.441], [2.328, 9.108, 21.806], [3.957, 0.716, 19.323], [9.215, 0.48, 19.454], [5.15, 4.909, 14.706], [1.044, 3.733, 19.99], [7.666, 5.916, 14.969], [6.422, 3.84, 19.974], [6.385, 0.112, 20.047], [6.157, 9.07, 17.854], [5.0, 2.461, 19.42], [1.214, 0.358, 22.095], [9.051, 2.108, 23.196], [10.346, 3.863, 23.565], [10.3, 2.115, 21.611], [1.939, 4.392, 17.028], [7.906, 7.358, 23.62], [1.215, 7.358, 22.093], [9.051, 9.108, 23.195], [2.655, 7.356, 23.619], [10.299, 9.117, 21.609], [10.299, 5.617, 21.609], [5.018, 9.232, 19.544], [1.61, 6.936, 17.331], [4.875, 3.077, 17.191], [0.8, 5.742, 15.904], [2.328, 5.606, 21.806], [6.332, 1.816, 16.269], [6.465, 7.358, 22.095], [1.134, 0.292, 19.998], [6.464, 0.357, 22.094], [5.284, 7.431, 15.732], [7.578, 5.607, 21.809], [10.346, 7.363, 23.566], [3.37, 8.915, 18.42], [3.8, 2.107, 23.197], [5.05, 2.114, 21.612], [5.095, 3.862, 23.568], [5.096, 0.36, 23.567], [5.049, 5.617, 21.611], [2.955, 3.043, 15.064], [1.23, 2.414, 15.856], [8.57, 4.527, 16.942], [5.154, 0.612, 15.263], [0.437, 0.819, 14.881], [1.663, 3.637, 12.934], [9.8, 9.767, 16.142], [6.497, 1.696, 18.219], [0.822, 9.486, 17.767], [9.596, 6.209, 16.811], [0.94, 1.811, 17.818], [2.813, 0.762, 16.444], [7.781, 7.646, 11.862], [3.052, 2.152, 12.259], [4.091, 7.272, 13.961], [7.218, 3.483, 15.552], [10.266, 3.874, 15.802], [9.191, 7.537, 13.48], [7.098, 7.531, 16.609], [2.005, 5.486, 19.159], [8.774, 8.744, 18.172], [8.188, 8.472, 15.297]]}, "run_times": ["melt and quench of 2 cells with the learned potential PET-MAD, 64 runs (166 atoms): 2,068 to 4,930 s each on 4 vCPUs (AMD EPYC, Intel Xeon).", "r²SCAN relaxation in VASP, 128 runs (166 atoms): 1,004 to 11,550 s each on 16 vCPUs (AMD EPYC, Intel Xeon).", "HSE06 single point in VASP, 4 runs (166 atoms): 1,607 to 2,056 s each on 16 vCPUs (AMD EPYC, Intel Xeon)."]}